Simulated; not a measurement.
{"formula": "ScAu2Zn2", "space_group": "I4/mmm", "property": "optical response and colour of a metal", "method": {"name": "r²SCAN", "program": "dft", "known_error": "In our tests on 21 metals, its reflectance near 633 nm missed the measured one by 4 percentage points in the median, but by 19 to 28 in copper, TiN and AuAl₂, and in an earlier test by 38 in VN."}, "notes": ["The spectrum is that of independent particles, without local fields or spin–orbit coupling. The free electrons' damping isn't calculated, but taken as 0.1 eV. The transitions between bands are smeared by 0.1 eV, and their lifetimes, which would smooth peaks and dips, are left out.", "A reflectance is a flat surface's at normal incidence, and the colour is that of its mirror reflection in daylight. They and ε are means over polarisations. The film is free-standing and has that mean ε, and the sunlight is AM1.5G. The sphere is far smaller than the wavelength, and a value for a range is a mean over photon energy. The dip is the lowest clear local minimum from 390 to 750 nm, and its place is only rough.", "r²SCAN puts the filled d bands of Au too high, so any transitions from them begin too low, in a true metal by some tenths of an eV.", "The lowest plasmon is taken as the first energy at which ε₁ rises through zero with an ε₂ under 2, or under 5 if that zero is sharp. The strongest peak of energy loss can lie far higher. Over 8 eV ε₁ often grazes zero, so the plasmon can be many eV wide, and another zero could have counted. Its energy hasn't been tested against measurement."], "values": {"unscreened_plasma_energy_of_free_electrons_eV": 6.37, "least_unscreened_plasma_energy_over_polarisations_eV": 5.02, "polarisation_of_plasmon_and_onset": "across c", "lowest_plasmon_eV": 10.6, "interband_onset_eV": null, "reflectance_percent": {"450 nm": 56, "550 nm": 56, "633 nm": 64, "650 nm": 66}, "permittivity_at_633_nm": {"ε1": -9.2, "ε2": 15}, "dip_in_reflectance": {"wavelength_nm": 510, "reflectance_percent": 53}, "interband_ε2": {"0.5 eV": 34, "0.75 eV": 22, "1 eV": 21, "1.25 eV": 23, "1.5 eV": 19, "2 eV": 13, "3 eV": 12, "5 eV": 7.5}, "plasmonic_quality_−ε1/ε2_at_633_nm": 0.64, "colour_CIELAB": {"L*": 80, "a*": 6, "b*": 1, "C*": 6}, "sunlight_absorbed_by_an_opaque_piece_percent": 33, "daylight_through_a_10_nm_film_percent": 32, "width_of_hyperbolic_range_eV": 0.0, "absorption_of_a_small_sphere_in_water_um2_per_um3": {"400 to 700 nm": 20, "700 to 1350 nm": 4.7}, "mean_interband_ε2_from_800_to_2500_nm": 23}, "structure": {"cell": {"a": 3.688, "c": 13.05}, "sites": [["Sc", "2a", 0, 0, 0], ["Au", "4e", 0, 0, 0.3959], ["Zn", "4d", 0, 0.5, 0.25]], "relaxed_in": "r²SCAN", "starting_structure": "a calculated one from the Open Quantum Materials Database"}, "ground_state": {"method": "r²SCAN", "program": "dft", "energy_above_hull_meV_per_atom": 52, "magnetic_order": "none"}, "notes_on_the_results": {"notes": ["The free electrons' plasma energy is 6.37 eV (6.9 across c and 5.0 along c). The plasmon is given for light polarised across c, where the crystal conducts best. That polarisation's ε₁ first rises through zero at 4.47 eV, but with an ε₂ of 5.7 that is too damped to count as a plasmon. The lowest zero that is sharp, or has little loss, is the plasmon at 10.60 eV.", "Up to 8 eV, the mean ε₂ of the transitions between bands has a local peak of 8.5 at 5.4 eV. For light polarised across c, the ε₂ of the transitions between bands is already over 1 at 0.3 eV, the lowest energy that is looked at, so no onset is given. A clear window, in which it stays under 1 just above the plasmon, is looked for only where the plasmon lies under 5 eV.", "At 633 nm, depending on the polarisation, it reflects 66% across c and 61% along c, a contrast of 5 points.", "The absorption of a small sphere of it in water has no strong, clear peak between 0.5 and 5 eV, but rises to 59 μm² per μm³ by 5 eV. The sphere's plasmon needs ε₁ near −3.5 and a small ε₂.", "From 2.33 eV to 2.87 eV, ε₁ is negative for one polarisation and positive for another, and that is the widest of several such stretches. But to count as hyperbolic it has to be larger in size than ε₂ in both, and no such range is 0.05 eV wide. Within that stretch it comes nearest at 2.60 eV, where ε is −6.4 + 12i across c and 4.4 + 15i along c."]}, "run_times": {"this_property": ["r²SCAN single point with independent-particle optics (5 atoms, 800 k-points, 400-point k-mesh for the optics, 71 bands, k·p interpolation between the k-points): 41 s on 4 vCPUs (Intel Xeon)."]}}